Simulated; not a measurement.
{"material": "amorphous Sc₂O₃ on monolayer WSe₂", "family": "amorphous insulators on monolayer channels", "design": {"channel": "WSe2", "host": "Sc", "guest": null, "share": 0.3, "nitrogen": 0}, "what": "band alignment of amorphous Sc₂O₃ and monolayer WSe₂, as the mean of 14 stacks", "method": "A stack is periodic, with one perfect trigonal prismatic sheet of 12 formula units between the two faces of a film of the insulator. The film was melted and quenched alone by the learned potential PET-MAD, with every mass set to 25 u, and four hydrogens on each face, which extra anions balance (two H₂O in an oxide). Restraints kept it within 21 Å, the anions apart, and each hydrogen on an anion near its face. That potential, with D3's dispersion, laid the sheet on the film and set the stack's height. Then r²SCAN+rVV10 relaxed its atoms for up to about eight steps at Γ, and r²SCAN at one other k-point lined up the sheet and the film's middle by the potentials at their atoms. The insulator's edges are medians over 5 cells of the glass alone, which PET-MAD quenched and r²SCAN relaxed. They are from PBE0 with 1/ε∞ of exact exchange, in one snapshot of PET-MAD's zero-point and 300 K vibrations. The sheet is cut from the 2H crystal, as r²SCAN+rVV10 relaxes that. Its edges are the free sheet's in HSE06, each moved as spin–orbit coupling moves r²SCAN's. The code is our DFT code, but for the crystal, the spin–orbit shifts and the glass's ε∞, which are VASP's. VASP is version 6.6.1, in our patched build r9 for the channel, and our patched build r10 for the permittivity. Stacks and cells of the glass are tested by their structures, with limits of our own, and those that fail are left out of the means. A stack fails if its film flew apart in the melt, if its film is polarised, if it holds a molecule of N₂, or if it partly crystallised. A cell of the glass fails for either of the last two reasons, and also counts as partly crystallised if neighbouring cations' bond-order vectors q₆ overlap by over 0.5 on average. One with a bond between two anions is also run in r²SCAN on 2×2×2 k-points, and fails unless it has a gap of at least 0.5 eV there. Any that fail several tests are counted under only one. The method's own check against measurements was made without these tests. A film counts as polarised if its ions' formal charges, such as −2 for O, add up to a dipole of over 15 e Å, or if its potential varies by over 1 eV with depth. That potential is r²SCAN's at the atoms, less the bulk glass's, averaged over each of six layers 3 Å deep, and without the part that the two surfaces share in the median of this design's films. In 1 of the 5 cells of the glass that count, the conduction edge passes over a different number of empty levels in the snapshot than at rest, so its shift with the vibrations is partly a change of level. PET-MAD gives forces in two ways, as the gradient of its energy and by a quicker direct prediction, which needn't agree with it. The glass alone was quenched with the gradient. The stacks, and the glasses in the method's own check against measurements, were quenched with the direct forces. The optical permittivity is from r²SCAN in VASP.", "check_against_measurements": {"summary": "This method failed its check, against 20 barriers for holes by photoemission on MoS₂ and WS₂ of one or more layers. A change of insulator was 1.31 eV off (root mean square), where 0.5 was allowed and predicting no change gives 1.28. The values were 1.0 eV off, and the worst, one each of TiO₂ and ZnO, 2.5 eV. Three changes of channel on silica were 0.95 eV off, against 0.57. Six conduction edges by internal photoemission were from 0.4 eV too low to 1.4 eV too high. These figures are from before hydrogen was tethered to the anions in the melt. The channel's gap, which the barrier for electrons subtracts, is unchecked, as are the density, the permittivity and the bonds.", "properties": {}}, "caveats": ["A stack has a gap if r²SCAN gives it over 0.3 eV at its one k-point. The others are averaged in, and the mean is unsound if they are the majority.", "By our own rule, a cell is partly crystallised if its cations' strongest Bragg peak is over half a perfect crystal's. Glassy ones have 0.15 to 0.4 of it, and some lie between.", "The hybrid's gaps of these glasses can miss those of real films by about 2 eV either way. Silica's is 9.9 eV against a measured 8.9 (Afanas'ev and Stesmans, 2000).", "The quick quench leaves defects in some films, such as molecules of water, or silicon with under four anions."], "caution": "Some of these results are doubtful; see the notes after them.", "percent_of_stacks_with_a_gap": 100.0, "channel_gap_ev": 1.763, "values": {"electron_barrier_ev": 1.938, "hole_barrier_ev": 2.101, "insulator_gap_ev": 5.801, "density_g_cm3": 3.718, "optical_permittivity": 4.258}, "standard_errors_of_sampling": {"electron_barrier_ev": 0.137, "hole_barrier_ev": 0.109, "insulator_gap_ev": 0.154, "density_g_cm3": 0.042, "optical_permittivity": 0.049}, "standard_deviation_between_stacks_ev": 0.326, "with_the_glass_edges_from": {"r2scan": {"electron_barrier_ev": 1.353, "hole_barrier_ev": 1.203}, "hse06": {"electron_barrier_ev": 1.849, "hole_barrier_ev": 1.871}, "dielectric_dependent_pbe0_at_rest": {"electron_barrier_ev": 2.174, "hole_barrier_ev": 2.195}}, "tests_of_the_structures": {"stacks": {"calculated": 16, "passed": 14, "partly_crystallised": 1, "polarised": 1}, "cells_of_the_glass": {"calculated": 6, "passed": 5, "partly_crystallised": 1}}, "estimate_for_four_sheets": {"how": "No such stack was calculated. Four free sheets' edges are placed by the potentials at their outermost sheet's atoms, in the monolayer's line-up. They are from a 6×6 k-mesh, which can widen the gap by about 0.1 eV.", "electron_barrier_ev": 2.054, "hole_barrier_ev": 2.158, "channel_gap_ev": 1.59}, "definitions": "The barrier for holes is the channel's valence edge less the insulator's, and that for electrons is the insulator's conduction edge less the channel's. By our own rule, the glass's valence edge passes over one filled level for every 20 anions, which in oxides usually puts it 0.2 to 0.7 eV under the highest, and with nitrogen can put it further. Its conduction edge passes over up to as many empty levels that are spread over fewer than ten atoms.", "notes_on_the_results": {"caveats": ["The barriers rest on the dipoles of the film's faces, which the potential and the assumed amount of hydrogen set, and the standard errors leave that out. The potential feels no long-range field, and nothing keeps a film unpolarised. So a stack's barriers are for the film's middle, between faces whose own can differ by up to 1 eV in the stacks that count. An insulator that is grown on a sheet may meet it quite differently, and its screening of the sheet's gap isn't included."]}, "run_times": ["r²SCAN and HSE06 on the channel in our DFT code, 2 runs (3 to 12 atoms): 24 to 45 s each on 16 vCPUs (AMD EPYC, Intel Xeon).", "melt and quench of the film with PET-MAD, 16 runs (137 atoms): 1,564 to 3,142 s each on 4 vCPUs (AMD EPYC).", "relaxation of the sheet on the film with PET-MAD and D3, 16 runs (173 atoms): 366 to 597 s each on 4 vCPUs (AMD EPYC, Intel Xeon).", "r²SCAN+rVV10 relaxation of the stack in our DFT code, 16 runs (173 atoms): 78 to 291 s each on 16 vCPUs (AMD EPYC, Intel Xeon).", "melt, quench and vibrations of the glass with PET-MAD, on its energy's gradient, 6 runs (105 atoms): 5,042 to 5,521 s each on 4 vCPUs (AMD EPYC).", "r²SCAN relaxation of the glass in our DFT code, 6 runs (105 atoms): 100 to 505 s each on 16 vCPUs (AMD EPYC, Intel Xeon).", "levels of the glass in our DFT code, once with HSE06 and twice with dielectric-dependent PBE0, 6 runs (105 atoms): 187 to 273 s each on 16 vCPUs (AMD EPYC)."]}